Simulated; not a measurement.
{"formula": "RbSnSeS2", "space_group": "P-1", "property": "refractive index and optical absorption", "method": {"name": "r²SCAN+rVV10 by independent particles, moved to HSE06's gap, without excitons, local fields, phonons or spin–orbit coupling", "program": "dft", "known_error": "In our tests on 54 crystals with direct gaps over 1.2 eV, it missed the refractive index measured below the gap by 3% on average, while Abbe numbers were about a quarter too high, and absorption near the edge was often only half the measured."}, "notes": ["Local fields, which are strong in a molecule or a molecular ion, would lower the index most along its bonds, and can halve the birefringence.", "The onsets share the error of HSE06's gap. In our tests on 150 semiconductors to which it gave 1 to 4 eV, HSE06 missed the measured gap by 0.3 eV on average, and was up to about 1 eV too narrow in ionic ones.", "Coordinates of k are in the reciprocal axes of the conventional cell.", "The remaining notes are on the crystal's structure and ground state.", "The gap in r²SCAN+rVV10 is typically 20 to 30% too narrow, by our tests."], "structure": {"cell": {"a": 6.761, "b": 6.54, "c": 7.998, "alpha": 92.98, "beta": 115.88, "gamma": 110.58}, "sites": [["Rb", "2i", 0.2376, 0.1778, 0.3685], ["Sn", "2i", 0.2293, 0.5266, 0.9316], ["Se", "2i", 0.1917, 0.6431, 0.6152], ["S", "2i", 0.234, 0.6839, 0.2156], ["S", "2i", 0.321, 0.201, 0.9451]], "relaxed_in": "r²SCAN+rVV10", "starting_structure": "a calculated one from the Open Quantum Materials Database"}, "values": {"refractive_index_at_long_wavelengths": 2.33, "electronic_permittivity": 5.43, "refractive_index_at_589_nm": 2.52, "refractive_index_at_589_nm_by_polarisation": {"along b": 2.23, "at 22° from a": 2.53, "nearly perpendicular to the ab plane": 2.77}, "birefringence_at_long_wavelengths": 0.385, "birefringence_at_589_nm": 0.543, "abbe_number": null, "onset_of_direct_absorption_at_1_per_μm_eV": 2.46, "onset_above_band_gap_eV": 0.29, "onset_of_direct_absorption_at_10_per_μm_eV": 3.08, "direct_absorption_at_589_nm_per_μm": 0, "efficiency_of_an_ideal_solar_cell_0.5_μm_thick_by_direct_absorption_percent": 10.2}, "ground_state": {"method": "r²SCAN+rVV10", "program": "dft", "energy_above_hull_meV_per_atom": 5, "magnetic_order": "none"}, "notes_on_the_results": {"notes": ["Every transition is moved up by 0.61 eV, which makes the least direct gap 2.42 eV, as in HSE06. The band gap in HSE06 is 2.17 eV, and without phonons nothing is absorbed between the two.", "The transition across r²SCAN+rVV10's least direct gap, at a point near k = (0.14, −0.11, 0.06), is weak: its Kane energy 2|p|²/m is 0.11 eV, as a mean over polarisations. The first transition at that point whose mean Kane energy is 1 eV or more lies 0.67 eV higher.", "Some polarisation reaches 1 per μm at 2.43 eV, and at 3.05 eV all of them do, a spread of 0.63 eV. The first polarisation lies at 40° from a and the last at 54° from a, 88° apart. In between, the strongest absorption falls back to 2.0 per μm, at 2.90 eV.", "Up to 9 eV, the mean ε₂, smoothed by 0.1 eV, has peaks of 4.9 at 4.0 eV and 7.6 at 6.3 eV.", "The mean index rises by 0.1906 from 656 to 486 nm, for an Abbe number of 8.0, which doesn't count, since the crystal absorbs at or near those wavelengths.", "Sunlight (AM1.5G) offers 11.1 mA/cm² above the band gap of 2.17 eV, of which a film 500 nm thick on a mirror, with no reflection at its front, absorbs 6.0 by direct transitions. With only the radiative loss of a perfect absorber with that gap, a film's efficiency would be 10.2%."]}, "run_times": {"this_property": ["HSE06 single point with band energies (10 atoms, 36 k-points, bands at 10 k-points): 20 s on 16 vCPUs (AMD EPYC).", "r²SCAN+rVV10 single point with independent-particle optics (10 atoms, 64 k-points, 103 bands, k·p interpolation between the k-points): 50 s on 4 vCPUs (AMD EPYC).", "r²SCAN+rVV10 single point with independent-particle optics (10 atoms, 64 k-points, 1 k-point for the optics, 19 empty bands): 28 s on 4 vCPUs (AMD EPYC).", "Together these used 11 vCPU-minutes."]}}